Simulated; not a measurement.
{"formula": "NiPtCrO6", "space_group": "P-31c", "property": "electric field gradients and quadrupole couplings", "method": {"name": "r²SCAN+U (U = 2.4 eV on Ni and 1 eV on Cr)", "program": "our DFT code", "known_error": "In our tests on 74 crystals, none a known magnet or with a U, 83 quadrupole couplings lay typically 10% from the measured ones, but small ones can be far off, and in four salts with nearly degenerate d orbitals Fe's Mössbauer splittings were mostly 1.6 to 3 times too large."}, "notes": ["The gradients are for atoms at rest. Vzz is the tensor's principal value of largest size. A coupling is the size of eQVzz/h, for the isotope's tabulated quadrupole moment Q (Stone, IAEA, INDC(NDS)-0833, 2021).", "Spin–orbit coupling is left out, which can move the gradients at and beside Pt. In our tests it moved some heavy elements' by next to nothing, and Bi's in Bi₂Se₃ by over half.", "The gradient at Ni is less sure than the known error says. In our repeats of gradients over 0.3 × 10²¹ V/m² that passed our other checks, our DFT code's and VASP's sizes differed by over a quarter at 17 of 48 sites of Ni and 12 of 44 of Ir, against 4% of all others.", "The gradients are those of the magnetic state, whose order, uneven filling of the orbitals or slight distortion can give a site a gradient or an asymmetry that the structure's symmetry forbids. Where it makes a site's atoms differ, the largest is given. An NQR line leaves out the hyperfine field of that order, which would split it.", "The remaining notes are on the crystal's structure and ground state.", "The magnetic orders were compared without spin–orbit coupling, which is strong on Pt, and can change which is lowest.", "r²SCAN+U can choose the wrong magnetic order, or give one to a crystal that really has none."], "caution": "Some of these results are doubtful; see the notes after them.", "structure": {"cell": {"a": 4.997, "c": 8.407}, "sites": [["Ni", "2b", 0, 0, 0], ["Pt", "2c", "1/3", "2/3", 0.25], ["Cr", "2d", "2/3", "1/3", 0.25], ["O", "12i", 0.0115, 0.3535, 0.6272]], "relaxed_in": "r²SCAN+U (U = 2.4 eV on Ni and 1 eV on Cr)", "starting_structure": "a calculated one from the Alexandria database"}, "values": {"sites": {"Ni": {"Vzz_1e21_V_per_m2": 0.81, "asymmetry": 0.0, "isotope": "61Ni", "quadrupole_coupling_size_MHz": 3.19, "highest_NQR_line_MHz": 1.59}, "Pt": {"Vzz_1e21_V_per_m2": null}, "Cr": {"Vzz_1e21_V_per_m2": 4.32, "asymmetry": 0.0, "isotope": "53Cr", "quadrupole_coupling_size_MHz": 15.7, "highest_NQR_line_MHz": 7.83}, "O": {"Vzz_1e21_V_per_m2": 6.85, "asymmetry": 0.21, "Vzz_axis": "towards a neighbouring Pt", "isotope": "17O", "quadrupole_coupling_size_MHz": 4.24, "highest_NQR_line_MHz": 1.26}}}, "ground_state": {"method": "r²SCAN+U", "program": "our DFT code", "energy_above_hull_meV_per_atom": 173, "magnetic_order": "ferrimagnetic"}, "notes_on_the_results": {"notes": ["In 10²¹ V/m², Vzz comes out as +6.74 (asymmetry 0.00) at Pt. That isn't given as a value, since it's what is left of large parts that cancel, on which our codes have disagreed.", "By Löwdin's projections, O's p orbital along the axis of Vzz holds 1.53 electrons, and the two across it 1.66 each on average. These counts move charge from anions to cations, so they compare only between sites with like neighbours, and to about 0.03 electron. In our tests an imbalance of under 0.2 electron followed the gradient poorly.", "At Ni and Cr, a coarser mesh of k-points may change the gradient by up to a quarter, or by 0.04 × 10²¹ V/m² where it is small.", "The remaining notes are on the crystal's structure and ground state.", "The electrons with a U may settle in several states, and this is the lowest that a search found in this cell.", "The crystal comes out as a metal with its U, which suits insulators: a U favours moments, and an order of charges or orbitals that would open a gap can be missed."]}, "run_times": {"this_property": ["Our DFT code, r²SCAN+U single point with electric field gradients, 2 runs (18 atoms, spin-polarised): 41 s (1,296 k-points) and 66 s (600 k-points) on 16 vCPUs.", "Our DFT code, r²SCAN+U single point (18 atoms, 600 k-points, spin-polarised): 51 s on 16 vCPUs (Intel Xeon).", "Together these used 42 vCPU-minutes."]}}